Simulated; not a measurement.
{"formula": "Ba4Bi2O", "space_group": "I4mm", "property": "effective masses", "method": {"name": "HSE06 with spin–orbit coupling and without phonons, as the bare bands' conductivity masses, averaged over each edge's carriers at 300 K", "program": "dft"}, "notes": ["Coordinates of k are in the reciprocal axes of the conventional cell.", "The remaining notes are on the crystal's structure and ground state.", "The ground state's two gaps alone don't show whether spin–orbit coupling has inverted the bands.", "Without spin–orbit coupling, the gap in r²SCAN+rVV10 of a compound of Pb, Bi or Po can be far wider than the real one, as it is in PbTe and Bi₂Te₃.", "With spin–orbit coupling a gap in r²SCAN+rVV10 is usually too narrow, unless the bands are inverted, so it needn't be nearer the real one than the gap without."], "caution": "Some of these results are doubtful; see the notes after them.", "values": {"electron_mass_mₑ": 0.21, "electron_mass_in_the_lightest_direction_mₑ": 0.15, "electron_mass_in_the_heaviest_direction_mₑ": 0.86, "electron_density_of_states_mass_mₑ": 0.24, "effective_density_of_conduction_states_at_300_K_per_cm3": 3e+18, "hole_mass_mₑ": 0.17, "hole_mass_in_the_lightest_direction_mₑ": 0.12, "hole_mass_in_the_heaviest_direction_mₑ": 2.2, "hole_density_of_states_mass_mₑ": 0.27, "effective_density_of_valence_states_at_300_K_per_cm3": 3.5e+18}, "structure": {"cell": {"a": 5.26, "c": 18.766}, "sites": [["Ba", "2a", 0, 0, 0], ["Ba", "2a", 0, 0, 0.3436], ["Ba", "4b", 0, 0.5, 0.1632], ["Bi", "2a", 0, 0, 0.5276], ["Bi", "2a", 0, 0, 0.8024], ["O", "2a", 0, 0, 0.144]], "relaxed_in": "r²SCAN+rVV10", "starting_structure": "a calculated one from the Materials Project"}, "ground_state": {"method": "r²SCAN+rVV10", "program": "dft", "energy_above_hull_meV_per_atom": 0, "magnetic_order": "none"}, "notes_on_the_results": {"notes": ["Electrons at 300 K, from the DFT code's levels in HSE06, with spin–orbit coupling. The sums are on a k-mesh of 18,432 points, which is filled where there are carriers. HSE06's levels were found at 16 distinct points, and give a gap of 0.49 eV. The electrons lie in one valley at the zone-boundary point k = (0, 0, 1).", "Over all their valleys, the conductivity mass is 0.15 mₑ in the ab plane and 0.86 along c, with a harmonic mean of 0.21. The density-of-states mass is 0.24 mₑ, and so the complexity factor is 1.2, which is that mass over the conductivity mass's harmonic mean in all three directions, both unrounded, to the power 3/2. Among the calculated states within 0.1 eV of the edge, the next band lies at least 0.33 eV higher at the same wavevector.", "The least direct gap is only 0.49 eV. Light masses often go nearly as that gap, and then share HSE06's error in it. Their mean at 300 K can be well above the mass at the edge itself.", "Holes at 300 K, from the DFT code's levels in HSE06, with spin–orbit coupling. The sums are on a k-mesh of 23,328 points, which is filled where there are carriers. HSE06's levels were found at 19 distinct points, and give a gap of 0.49 eV. The holes lie in one valley at the zone-boundary point k = (0, 0, 1).", "Over all their valleys, the conductivity mass is 0.12 mₑ in the ab plane and 2.25 along c, with a harmonic mean of 0.17. The density-of-states mass is 0.27 mₑ, and so the complexity factor is 2.0, which is that mass over the conductivity mass's harmonic mean in all three directions, both unrounded, to the power 3/2. Among the calculated states within 0.1 eV of the edge, the next band lies at least 0.42 eV lower at the same wavevector."], "on_the_method": {"known_error": "We have no test on so narrow a gap, and in our tests on 15 crystals without moments and with gaps over 1 eV, HSE06's electron masses were typically 10% from the measured ones, while holes' are less sure."}}, "run_times": {"this_property": ["HSE06 single point with band energies (7 atoms, 75 k-points, bands at 1 k-point): 44 s on 16 vCPUs (AMD EPYC).", "r²SCAN single point with band energies, 2 runs (7 atoms, 32 k-points, bands at 20 k-points): 9 s each on 4 vCPUs (AMD EPYC).", "r²SCAN+SOC single point with band energies, 5 runs (7 atoms, 32 k-points): from 14 s (bands at 17 k-points) to 20 s (bands at 20 k-points) on 16 vCPUs (AMD EPYC), summing to 83 s.", "r²SCAN+SOC single point with band energies, 12 runs (7 atoms, 32 k-points): from 21 s (bands at 3 k-points) to 44 s (bands at 14 k-points) on 4 vCPUs (AMD EPYC), summing to 6.2 min.", "HSE06+SOC single point with band energies, 6 runs (7 atoms, 32 k-points): from 2.5 min (bands at 2 k-points) to 9.8 min (bands at 13 k-points) on 16 vCPUs, summing to 33 min.", "Together these used 9.9 vCPU-hours."]}}